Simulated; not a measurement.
{"conductor": "NiAl (CsCl type)", "boundary": "Σ5 (310)[001] symmetric tilt boundary", "disorientation_deg": 36.9, "guest": "Mo in place of Ni", "series": ["The resistance that guests add to the Σ5 (310)[001] symmetric tilt boundary of NiAl (CsCl type)", "The resistance that Mo adds to conductors' grain boundaries"], "method": "Landauer transmission at zero bias between two semi-infinite perfect crystals, from plane-wave PAW DFT in our DFT code, in r²SCAN, PBEsol and LAK (the meta-GGA of Lebeda, Aschebrock and Kümmel), all on one structure. The junction's potential comes from a slab of 110 atoms, with about 15 Å or more of each crystal, k-points that span 38 Å or more, a Gaussian smearing of 0.1 eV and no search for lower electronic states. Each crystal's potential comes from a bulk run of its own. The plane waves fade out smoothly around 480 eV in r²SCAN, 360 eV in PBEsol and 570 eV in LAK. The conductance per area, G, is averaged over the electrons' energies at 300 K, with the atoms at rest, and is summed over 856 inequivalent k-points in r²SCAN, which the program refined. With G₁ and G₂ the perfect crystals' ballistic conductances, the specific resistance is 1/G − (1/G₁ + 1/G₂)/2, a formula that takes the arriving electrons' directions to be randomised. 1 fΩ m² is 10⁻¹⁵ Ω m². Those sizes and methods are of the cell with 3.86 guests per nm². The clean boundary has the same cutoffs, in its own repeat.", "structure_found_by": "The clean boundary is flat, ordered and at 0 K. 664 trials on interatomic potentials, ranked by the learned potential PET-MAD, proposed its forms, at the crystal's own composition. r²SCAN relaxed the best in a periodic bicrystal, whose boundaries are about 13 Å apart, and this is the lowest that ended soundly, or the simplest that ties with it. It was then set between two perfect crystals at r²SCAN's lattice, which were held at the offset of that bicrystal's grains, and r²SCAN relaxed the 19 Å between them again, in a slab with about 7 Å or more of each. At 1.29 guests per nm², a learned potential proposed the guest's sites, r²SCAN relaxed 4 of them, and the lowest sound one was taken. Each denser cell starts from that site in a smaller repeat, with no new search, so it needn't be the lowest form at its coverage, and whether it would form wasn't calculated. Every cell was relaxed as a bicrystal with guests at one of its two boundaries, whose grains could part and slide, and then between perfect crystals as the clean one was. The guests are an ordered array, and not a random one. The dilute guest had no moment over 0.1 μB, so no cell has spin.", "tests": "On 15 ordered grain boundaries in 11 conductors, 25 Å of each crystal in the slab changed the resistance by at most 0.5%. Relaxing a region about 10 Å thicker around each of those boundaries changed its resistance by at most 2%. As a second code, SIESTA with TBtrans repeated 200 of our smaller ordered boundaries in PBEsol, on the same structures and by the same formula. Of those, 95 had a guest, and 183 were drawn at random. It gave no result on 2 more. Our DFT code's whole resistance differed from SIESTA's by a median 1.3%, and by at most 20%. In seven null tests, in which the guest was the host's own atom in a shaken supercell, the resistance came within 1.5% of the clean boundary's, and our margin for a real change is twice that. Without the refined run, what the guests add in the main method moved by a median 0.2% of the clean boundary's resistance, and by at most 3%, in 51 cells of 19 cases. A null test at copper's coherent twin was then 3.6% off, so without that run the margin is 7% at a boundary that reflects under a tenth.", "lab_check": "We found no usable measurement of what a known amount of an impurity adds to a boundary's resistance. On elemental metals' clean boundaries this method missed its lab check, as in earlier studies, since real polycrystals resisted up to several times as much.", "the_dilute_site": {"about": "In r²SCAN, PBEsol and RPBE, on r²SCAN's structures, scaled to each method's lattice, at a fixed length and at 0 K. A negative energy favours the boundary over the guest's lowest such site in the bulk. That form was also relaxed in a larger cell, of 432 sites, and these energies count from there. In 20 tests, twice the area moved such an energy by about 0.04 eV on average (3 to 6% of the mean size), and by 0.2 eV at most. The lab check above isn't of these energies.", "sort": "in place of Ni", "distance_from_the_boundary's_plane_A": 0.0}, "by_coverage": [{"guests_per_nm2": 1.29, "guests'_spacing_along_their_rows_and_between_those_A": [8.6, 9.0], "doubts": ["Some of these results are doubtful; see the notes after them."], "results": {"r²SCAN": {"specific_resistance_fOhm_m2": 0.857, "conductance_per_fOhm_m2": 0.5387, "perfect_crystal's_ballistic_conductance_per_fOhm_m2": 1.0, "percent_of_channels_reflected": 46.2, "program's_estimate_of_the_k_sum's_error_in_the_conductance_percent": 0.9}, "PBEsol": {"specific_resistance_fOhm_m2": 0.826, "conductance_per_fOhm_m2": 0.5494, "perfect_crystal's_ballistic_conductance_per_fOhm_m2": 1.01, "percent_of_channels_reflected": 45.4, "program's_estimate_of_the_k_sum's_error_in_the_conductance_percent": 0.9}, "LAK": {"specific_resistance_fOhm_m2": 0.892, "conductance_per_fOhm_m2": 0.5279, "perfect_crystal's_ballistic_conductance_per_fOhm_m2": 0.997, "percent_of_channels_reflected": 47.1, "program's_estimate_of_the_k_sum's_error_in_the_conductance_percent": 0.9}}, "clean_boundary's_specific_resistance_fOhm_m2": {"r²SCAN": 0.575, "PBEsol": 0.556, "LAK": 0.595}, "added_resistance_fOhm_m2": {"r²SCAN": 0.282, "PBEsol": 0.27, "LAK": 0.297}, "added_as_percent_of_the_clean": {"r²SCAN": 49, "PBEsol": 49, "LAK": 50}, "agreement": "All 3 methods with a value have it raise the resistance, by 49% to 50%.", "in_r²SCAN": {"guest's_neighbours_within_1.25_times_its_shortest_bonds_A": {"Al": [2.63, 2.63, 2.63, 2.63, 2.7, 2.7, 2.7, 2.7], "Ni": [2.84, 2.84, 2.94, 2.95, 3.12, 3.12]}, "widening_over_the_clean_boundary_A": 0.07, "grains'_slide_from_the_start_A": 0.0, "largest_change_in_a_distance_under_3.5_A_from_the_start_A": 0.02, "guest's_Bader_charge_e": "left out, as the program doubted its basins"}, "notes_on_the_results": {"doubts": ["In r²SCAN and PBEsol and LAK this cell or the clean one lacks the second, refined self-consistent run, so their difference is less sure."]}}, {"guests_per_nm2": 3.86, "guests'_spacing_along_their_rows_and_between_those_A": [2.9, 9.0], "doubts": ["Some of these results are doubtful; see the notes after them."], "results": {"r²SCAN": {"specific_resistance_fOhm_m2": 0.815, "conductance_per_fOhm_m2": 0.5511, "perfect_crystal's_ballistic_conductance_per_fOhm_m2": 1.0, "percent_of_channels_reflected": 44.9, "program's_estimate_of_the_k_sum's_error_in_the_conductance_percent": 0.7}, "PBEsol": {"specific_resistance_fOhm_m2": 0.796, "conductance_per_fOhm_m2": 0.5588, "perfect_crystal's_ballistic_conductance_per_fOhm_m2": 1.01, "percent_of_channels_reflected": 44.5, "program's_estimate_of_the_k_sum's_error_in_the_conductance_percent": 0.6}, "LAK": {"specific_resistance_fOhm_m2": 0.845, "conductance_per_fOhm_m2": 0.5415, "perfect_crystal's_ballistic_conductance_per_fOhm_m2": 0.998, "percent_of_channels_reflected": 45.7, "program's_estimate_of_the_k_sum's_error_in_the_conductance_percent": 0.7}}, "clean_boundary's_specific_resistance_fOhm_m2": {"r²SCAN": 0.575, "PBEsol": 0.556, "LAK": 0.595}, "added_resistance_fOhm_m2": {"r²SCAN": 0.241, "PBEsol": 0.24, "LAK": 0.25}, "added_as_percent_of_the_clean": {"r²SCAN": 42, "PBEsol": 43, "LAK": 42}, "agreement": "All 3 methods with a value have it raise the resistance, by 42% to 43%.", "in_r²SCAN": {"guest's_neighbours_within_1.25_times_its_shortest_bonds_A": {"Al": [2.69, 2.69, 2.69, 2.69, 2.78, 2.78, 2.78, 2.78], "Ni": [2.79, 2.79, 3.24, 3.24], "Mo": [2.86, 2.86]}, "widening_over_the_clean_boundary_A": 0.21, "grains'_slide_from_the_start_A": 0.01, "largest_change_in_a_distance_under_3.5_A_from_the_start_A": 0.17, "guest's_Bader_charge_e": "left out, as the program doubted its basins"}, "notes_on_the_results": {"doubts": ["In r²SCAN and PBEsol and LAK this cell or the clean one lacks the second, refined self-consistent run, so their difference is less sure."]}}], "the_boundary": {"about": "In r²SCAN, for the clean boundary in the periodic bicrystal. A bond joins unlike atoms within 3.1 Å. An atom is disturbed if its neighbours lie, as a root mean square, over a tenth of the shortest bond from their places in either grain.", "lattice_constants_A": [2.864, 2.864, 2.864], "energy_J_m2": 1.22, "excess_volume_A3_per_A2": 0.39, "repeat's_area_A2": 25.9, "the_boundary's_plane_is": "a mirror", "disturbed_atoms_per_nm2": 38.6, "net_bonds_missing_per_nm2": 15.4, "shortest_distances_A": {"bicrystal": {"Al–Al": 2.55, "Al–Ni": 2.41, "Ni–Ni": 2.36}, "bulk": {"Al–Al": 2.86, "Al–Ni": 2.48, "Ni–Ni": 2.86}}}, "structure_at_3.86_guests_per_nm2": {"guest's_place_among_the_atoms_between_counted_from_0": 21, "repeat_in_the_plane_A": [[2.8638, 0.0, 0.0], [0.0, 9.056, 0.0]], "lower_crystal": {"fills_the_heights_below_A": 3.366, "vectors_A": [[2.8638, 0.0, 0.0], [0.0, 9.056, 0.0], [0.0, -2.7168, 0.9056]], "atoms_A": [["Ni", 0.001, -0.003, 6.536], ["Al", 1.433, -0.909, 8.347]]}, "atoms_between_A": [["Al", 1.433, 3.619, 3.819], ["Ni", 0.001, 8.141, 3.816], ["Al", 1.433, 0.902, 4.721], ["Ni", 0.001, 5.425, 4.725], ["Al", 1.433, 7.237, 5.64], ["Ni", 0.001, 2.717, 5.622], ["Ni", 0.001, 0.006, 6.527], ["Al", 1.433, 4.524, 6.549], ["Ni", 0.001, 6.329, 7.464], ["Al", 1.433, 1.823, 7.434], ["Al", 1.433, 8.163, 8.331], ["Ni", 0.001, 3.618, 8.38], ["Ni", 0.001, 0.946, 9.242], ["Al", 1.433, 5.405, 9.286], ["Ni", 0.001, 7.26, 10.129], ["Al", 1.433, 2.725, 10.201], ["Al", 1.433, 0.03, 11.016], ["Ni", 0.001, 4.453, 11.189], ["Al", 1.433, 6.357, 11.868], ["Ni", 0.001, 1.812, 11.966], ["Al", 1.433, 3.601, 13.176], ["Mo", 0.001, 8.35, 13.177], ["Ni", 0.001, 1.811, 14.386], ["Al", 1.433, 6.356, 14.484], ["Ni", 0.001, 4.452, 15.164], ["Al", 1.433, 0.028, 15.337], ["Al", 1.433, 2.723, 16.151], ["Ni", 0.001, 7.258, 16.224], ["Al", 1.433, 5.404, 17.066], ["Ni", 0.001, 0.945, 17.111], ["Ni", 0.001, 3.616, 17.973], ["Al", 1.433, 8.162, 18.021], ["Al", 1.433, 1.822, 18.919], ["Ni", 0.001, 6.327, 18.889], ["Al", 1.433, 4.522, 19.803], ["Ni", 0.001, 0.005, 19.825], ["Al", 1.433, 7.235, 20.713], ["Ni", 0.001, 2.716, 20.731], ["Al", 1.433, 0.901, 21.631], ["Ni", 0.001, 5.424, 21.628], ["Al", 1.433, 3.618, 22.534], ["Ni", 0.001, 8.14, 22.537]], "upper_crystal": {"fills_the_heights_above_A": 22.986, "vectors_A": [[-2.8638, 0.0, 0.0], [0.0, -9.056, 0.0], [0.0, 2.7168, 0.9056]], "atoms_A": [["Ni", 2.865, 3.618, 18.006], ["Al", 1.433, 4.523, 19.817]]}}, "run_times": ["r²SCAN relaxation between two leads, in our DFT code (74 atoms): 13 s on one H200.", "r²SCAN relaxation of a bicrystal and its third vector, in our DFT code (168 atoms): 193 s on 32 vCPUs (AMD EPYC 9755).", "r²SCAN relaxation of a bicrystal and its third vector, in our DFT code (168 atoms): 9 s on one H200.", "r²SCAN relaxation between two leads, in our DFT code, 2 runs (74 to 222 atoms): 71 to 420 s each on 32 vCPUs (Intel Xeon).", "r²SCAN transmission in our DFT code (330 atoms): 361 s on one H100.", "PBEsol transmission in our DFT code (330 atoms): 272 s on one H100.", "LAK transmission in our DFT code (330 atoms): 436 s on one H100.", "r²SCAN transmission in our DFT code, 2 runs (110 atoms): 701 to 781 s each on 32 vCPUs (AMD EPYC, Intel Xeon).", "PBEsol transmission in our DFT code, 2 runs (110 atoms): 602 to 634 s each on 32 vCPUs (AMD EPYC, Intel Xeon).", "LAK transmission in our DFT code, 2 runs (110 atoms): 536 to 1,526 s each on 32 vCPUs (AMD EPYC, Intel Xeon).", "r²SCAN relaxation of a bicrystal and its third vector, in our DFT code, 2 runs (56 atoms): 21 to 85 s each on 16 vCPUs (AMD EPYC, Intel Xeon 6975P-C)."]}